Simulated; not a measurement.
{"formula": "Ba2SrO3", "space_group": "Fddd", "property": "elastic stiffness", "method": {"name": "r²SCAN, from the stresses under strains of about 1% with the atoms relaxed, at 0 K", "program": "dft", "known_error": "In our tests of r²SCAN on semiconductors and insulators without moments, the bulk modulus was typically 6% from the measured one (167 crystals), and the shear modulus 4%, mostly too high (57)."}, "notes": ["The constants are the independent ones, in Voigt's notation, with x along a and y in the plane of a and b.", "The first three moduli are a polycrystal's, as Hill's means of Reuss's and Voigt's bounds, and they give the sound speeds and the Debye temperature. The hydrostatic bulk modulus is a single crystal's, in the limit of zero pressure. The minimum conductivity is Cahill's estimate of what vibrations alone would carry in the same solid fully disordered, at high temperature, and isn't the crystal's.", "An elastically stable crystal can still have unstable vibrations.", "The remaining notes are on the crystal's structure and ground state.", "The gap in r²SCAN is typically 20 to 30% too narrow, by our tests."], "values": {"bulk_modulus_GPa": 79.7, "shear_modulus_GPa": 42.4, "young_modulus_GPa": 108, "poisson_ratio": 0.27, "elastically_stable": true, "elastic_constants_GPa": {"C11": 135, "C12": 48.5, "C13": 55.3, "C22": 144, "C23": 48.0, "C33": 134, "C44": 38.6, "C55": 47.1, "C66": 40.1}, "density_g_per_cm3": 5.71, "hydrostatic_bulk_modulus_GPa": 79.7, "bulk_modulus_bounds_GPa": [79.7, 79.7], "shear_modulus_bounds_GPa": [42.2, 42.6], "universal_anisotropy_index": 0.04, "bulk_over_shear_modulus": 1.88, "young_moduli_along_x_y_z_GPa": [106, 120, 105], "linear_compressibilities_along_x_y_z_per_TPa": [4.17, 4.11, 4.28], "longitudinal_sound_speed_km_per_s": 4.88, "transverse_sound_speed_km_per_s": 2.72, "mean_sound_speed_km_per_s": 3.03, "debye_temperature_K": 333, "minimum_lattice_thermal_conductivity_W_per_m_K": 0.78}, "structure": {"origin_choice": 2, "cell": {"a": 7.67, "b": 10.831, "c": 22.971}, "sites": [["Ba", "16g", 0.125, 0.125, 0.0405], ["Ba", "16g", 0.125, 0.125, 0.3771], ["Sr", "16g", 0.125, 0.125, 0.5422], ["O", "16e", 0.3887, 0.125, 0.125], ["O", "32h", 0.1187, 0.3687, 0.7116]], "relaxed_in": "r²SCAN", "starting_structure": "a calculated one from the Alexandria database"}, "ground_state": {"method": "r²SCAN", "program": "dft", "energy_above_hull_meV_per_atom": 19, "magnetic_order": "none"}, "run_times": {"this_property": ["r²SCAN relaxation in a fixed cell for the elastic constants, 6 runs (24 atoms, 48 k-points): from 15 s to 17 s (both of those: 3 steps) on 16 vCPUs (AMD EPYC), summing to 96 s."]}}